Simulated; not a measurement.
{"formula": "Y2ScTe4", "space_group": "C2/m", "property": "plasma frequency and Fermi velocity", "method": {"name": "r²SCAN+rVV10", "program": "The DFT code and BoltzTraP2 26.3.1", "known_error": "In our tests on 28 metals, its plasma frequencies missed the measured ones by 13% in the median and were mostly too high, most of all in the magnets Fe and FeSn, at 1.7 and 2.6 times the measured."}, "notes": ["BoltzTraP2 interpolated the bands from 352 irreducible k-points. The sums over the Fermi surface are at 300 K, without spin–orbit coupling. The plasma frequency is Drude's, unscreened. All electrons are taken to have one mean free path λ, which isn't calculated. Correlations that make electrons heavier are left out.", "These are the figures of the magnetic order that is given, and can change much with that order."], "caution": "Some of these results are doubtful; see the notes after them.", "values": {"plasma_frequency_eV": 1.12, "rms_fermi_velocity_1e5_m_per_s": 2.45, "resistivity_times_mean_free_path_1e-16_ohm_m2": 103, "lowest_plasma_frequency_eV": 0.42, "highest_plasma_frequency_eV": 1.69, "resistivity_times_mean_free_path_along_best_axis_1e-16_ohm_m2": 49.4, "resistivity_times_mean_free_path_along_worst_axis_1e-16_ohm_m2": 548}, "structure": {"cell": {"a": 15.623, "b": 4.276, "c": 7.52, "beta": 118.29}, "sites": [["Y", "4i", 0.2581, 0, 0.2726], ["Sc", "2a", 0, 0, 0], ["Te", "4i", 0.1132, 0, 0.4401], ["Te", "4i", 0.3761, 0, 0.036]], "relaxed_in": "r²SCAN+rVV10", "starting_structure": "a calculated one from the Alexandria database"}, "ground_state": {"method": "r²SCAN+rVV10", "program": "dft", "energy_above_hull_meV_per_atom": 23, "magnetic_order": "antiferromagnetic"}, "notes_on_the_results": {"notes": ["The plasma frequency is 1.69 eV along b, 0.83 at 24° from [101] and 0.42 at 18° from [10−1], with a root mean square of 1.12. On their own k-mesh, these sums have 0.25 states per eV and atom at the Fermi level.", "The resistivity times λ is 49.4 × 10⁻¹⁶ Ω m² along b, 144 at 23° from [101] and 548 at 20° from [10−1], with a harmonic mean of 103.", "In this method it has few carriers, whose number rests on a slight overlap of the bands, so these figures are only rough.", "The remaining notes are on the crystal's structure and ground state.", "DFT often gives a metal weak moments that the real one lacks, so this one's may not be real."]}, "run_times": {"this_property": ["r²SCAN+rVV10 single point with band energies, 5 runs (14 atoms, 240 k-points, spin-polarised): from 67 s (bands at 64 k-points) to 95 s (bands at 352 k-points) on 16 vCPUs (AMD EPYC), summing to 7.2 min.", "BoltzTraP2, band interpolation and Boltzmann transport, 3 runs (14 atoms): from 2 s (6 bands, 64 irreducible k-points) to 2 s (8 bands, 352 irreducible k-points) on 4 vCPUs (AMD EPYC), summing to 6 s.", "Together these used 1.9 vCPU-hours."]}}